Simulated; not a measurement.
{"formula": "LaNdZr2O7", "space_group": "Imma", "property": "relaxed structure and formation energy", "method": {"name": "r²SCAN", "program": "our DFT code", "known_error": "On compounds of trivalent lanthanides with 4f in the core in our tests, it missed measured volumes by 1.5% and five formation enthalpies by 0.1 eV per atom on average. Its competing phases and elements may have used any of our builds. Put on one zero, their energies agreed within 0.13 meV per atom in nine of ten, but about one magnetic run in fifty ended in another state."}, "notes": ["A learned potential took the relaxation's first steps, and DFT finished it. No distortion of lower symmetry was looked for, except any that an order of spins or orbitals brings, so the crystal may be unstable against one.", "The hull is built from a list of measured and predicted phases of these elements, in the same method. Most of those were relaxed by a learned potential and then loosely by DFT, which in a few left the potential's cell as it was.", "A label such as Zr1 counts that element's sites, in the structure's order.", "Our list of phases has no other structure of this formula, so none was compared.", "The relaxed crystal is itself among the listed phases, one from the Materials Project.", "Nd is calculated as trivalent, with its 4f electrons held in the core, so their moment and levels are left out. Its PAW file is pslibrary's, regenerated with an added f projector that was set by agreement with VASP.", "Holding 4f in the core leaves false steps in formation energy from one lanthanide to the next. In our tests against measurement, and relative to La₂O₃, the sesquioxides in plain r²SCAN are bound too weakly by 0.4 eV for each Pr, 0.25 for Nd and 0.1 for Sm, and too strongly by up to 0.1 for Tb to Er and 0.2 for Tm. Gd's and Lu's, with 4f in the valence, are 0.15 and 0.2 too weak on that scale. The steps are smaller in alloys. The energy above the hull mostly cancels these steps. A frozen 4f shell overstates the lanthanides' contraction. In our r²SCAN tests against measured cells, insulators' volumes were typically 2% too large with Pr or Nd and 1 to 2% too small with Dy to Tm, against 0.5% too large with Y, La or Lu.", "The gap in r²SCAN is usually too narrow, but the 4f levels that are left out, above all Pr's and Tb's, can really lie inside a wide gap, and make the real one narrower still."], "values": {"formation_energy_eV_per_atom": -3.774, "energy_above_hull_meV_per_atom": 1, "band_gap_eV": 4.31, "gap_is_direct": false, "least_direct_gap_eV": 4.33, "density_g_per_cm3": 6.16, "volume_Å3_per_atom": 14.16, "magnetic_order_without_4f_moments": "none", "dimensions_of_bonding": 3, "is_polar": false, "nearest_neighbours_Å": {"Zr–O": 2.1, "Nd–O": 2.32, "La–O": 2.34}, "neighbours": {"La": "8 O (2 at 2.34, 2 at 2.62 and 4 at 2.63 Å)", "Nd": "8 O (2 at 2.32, 4 at 2.61 and 2 at 2.62 Å, the nearest two 180° apart)", "Zr1 and Zr2": "6 O at 2.10 Å [ZrO₆ octahedron, angles 82 to 98°]", "O1": "2 Nd at 2.32 Å and 2 La at 2.34 Å", "O2": "2 Zr at 2.10 Å (129° apart) and 2 Nd at 2.62 Å", "O3": "2 Zr at 2.10 Å (130° apart) and 2 La at 2.62 Å", "O4": "2 Zr at 2.10 Å (130° apart), 1 Nd at 2.61 Å and 1 La at 2.63 Å"}, "shortest_distances_of_other_pairs_Å": {"La–La": 3.8, "Nd–Zr": 3.8, "Zr–Zr": 3.8, "La–Nd": 3.8, "La–Zr": 3.8, "Nd–Nd": 3.81}, "lowest_mixture_of_other_formulas": [{"formula": "La2Zr2O7", "space_group": "Fd-3m", "share_of_atoms": 0.5, "formation_energy_eV_per_atom": -3.801, "structure_is_from": "the Materials Project"}, {"formula": "Nd2Zr2O7", "space_group": "Fd-3m", "share_of_atoms": 0.5, "formation_energy_eV_per_atom": -3.748, "structure_is_from": "the Materials Project"}], "energy_above_that_mixture_meV_per_atom": 1}, "structure": {"cell": {"a": 7.619, "b": 7.599, "c": 10.763}, "sites": [["La", "4a", 0, 0, 0], ["Nd", "4c", 0.25, 0.25, 0.25], ["Zr", "4b", 0, 0, 0.5], ["Zr", "4d", 0.25, 0.25, 0.75], ["O", "4e", 0, 0.25, 0.1273], ["O", "4e", 0, 0.25, 0.4165], ["O", "4e", 0, 0.25, 0.8322], ["O", "16j", 0.207, 0.0411, 0.6258]], "relaxed_in": "r²SCAN", "before_relaxation": {"source": "a calculated one from the Materials Project", "space_group": "Imma", "cell": {"a": 7.665, "b": 7.668, "c": 10.843}, "sites": [["La", "4a", 0, 0, 0], ["Nd", "4c", 0.25, 0.25, 0.25], ["Zr", "4b", 0, 0, 0.5], ["Zr", "4d", 0.25, 0.25, 0.75], ["O", "4e", 0, 0.25, 0.1276], ["O", "4e", 0, 0.25, 0.4147], ["O", "4e", 0, 0.25, 0.8334], ["O", "16j", 0.2086, 0.0398, 0.6258]]}}, "notes_on_the_results": {"notes": ["Through its 8 O, La shares edges with 2 La, 4 Nd and 6 Zr. Through its 8 O, Nd shares edges with 4 La, 2 Nd and 6 Zr. Through its 6 O, Zr1 shares edges with 2 La and 4 Nd, and corners with 6 Zr (Zr–O–Zr 129 to 130°). Through its 6 O, Zr2 shares edges with 4 La and 2 Nd, and corners with 6 Zr (Zr–O–Zr 130°).", "The formation energy is relative to double hcp La, double hcp Nd, ω-Zr (lower in r²SCAN than its usual form) and O₂ molecules.", "No moments survive from a start with parallel spins.", "The band gap is indirect, from the zone-boundary point k = (0, 0, 1) to Γ. The least direct gap lies at Γ. Here k is in the reciprocal axes of the conventional cell."]}, "run_times": {"relaxation_and_ground_state": ["The learned potential PET-OMat, first guess at the structure, which DFT may not use (22 atoms): 9 s on 4 vCPUs (AMD EPYC).", "Our DFT code, r²SCAN single point, 2 runs (22 atoms): 15 s (3×3×3 k-mesh, spin-polarised) and 17 s (5×5×5 k-mesh) on 4 vCPUs (Intel Xeon).", "Our DFT code, r²SCAN relaxation (22 atoms, 3×3×3 k-mesh, 5 steps): 25 s on 4 vCPUs (Intel Xeon).", "Our DFT code, r²SCAN single point with band energies (22 atoms, 3×3×3 k-mesh, bands at 54 k-points): 22 s on 16 vCPUs (Intel Xeon).", "Our DFT code, r²SCAN single point with band energies (22 atoms, 3×3×3 k-mesh, bands at 13 k-points): 12 s on 4 vCPUs (Intel Xeon).", "Together these used 11 vCPU-minutes."]}}